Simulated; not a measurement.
{"material": "amorphous La₀.₆Dy₀.₄O₁.₅ on 4H-SiC", "family": "amorphous insulators on GaN and silicon carbide", "design": {"channel": "4H-SiC", "host": "La", "guest": "Dy", "share": 0.4, "nitrogen": 0}, "what": "one periodic stack of amorphous La₀.₆Dy₀.₄O₁.₅ and 4H-SiC(0001), with two interfaces", "formula": "Dy14La20C120H24O63Si120", "method": "Quenched from the melt with the learned potential PET-MAD, and partly relaxed in r²SCAN (our DFT code) with the channel's inner planes held. The barriers use this stack's line-up, HSE06 edges for the channel, and dielectric-dependent PBE0 edges for the vibrating glass. The channel is two mirrored halves, whose backs are capped with hydrogen and face each other across a gap.", "check_against_measurements": {"summary": "Barriers for holes were compared with 18 photoemission values from three groups, mostly of simple oxides on GaN. A change of insulator within one group's values was 0.63 eV off, against 1.03 eV for predicting no change, but among the metal oxides alone it was hardly better than predicting no change. Barriers for electrons failed the same check (1.6 eV off, no better than no change), and oxynitrides, the interface's own dipole and the other properties are unchecked.", "properties": {"barrier for holes": {"bar": "missed, with an error in a change of 0.63 eV, where 0.5 was allowed and predicting no change gives 1.03", "least_change_taken_as_resolved": "0.65 eV"}}, "failed": {"barrier for electrons": "an error in a change of 1.63 eV, against a bar of 0.50 and 1.60 for predicting no change"}}, "known_limit": "Against 12 measured cases on GaN and SiC, ten of this method's conduction edges were within about 0.8 eV, as often high as low. MgO's was about 3 eV too low, and that of an oxide of Al and Ti 1.5 eV too high. So a change in the barrier for electrons between insulators was no better than predicting none. Where our DFT code holds a lanthanide's 4f shell in the core, it uses pslibrary's PAW files with an added f projector. That projector was set by agreement with VASP, so a repeat in VASP isn't wholly independent.", "caveats": ["The learned potential treated Dy as Y. DFT has Dy with its 4f shell in the core, so the edges leave out any 4f levels.", "By our own rule, a cell is partly crystallised if its cations' strongest Bragg peak is over half a perfect crystal's. Glassy ones have 0.15 to 0.4 of it, and some lie between.", "The hybrid's gaps of these glasses can miss those of real films by about 2 eV either way. Silica's is 9.9 eV against a measured 8.9 (Afanas'ev and Stesmans, 2000), and MgO's barriers on GaN are 2.3 eV for holes and 0.1 for electrons, against a measured 1.2 and 2.8 (Supardan and colleagues, 2019)."], "caution": "Some of these results are doubtful; see the notes after them.", "quench_ps": 13.8, "partly_crystallised": false, "strongest_bragg_peak_of_the_cations": 0.455, "barriers_ev": {"electrons": 0.564, "holes": 1.569}, "r2scan_gap_at_one_k_point_ev": 1.747, "largest_force_left_ev_angstrom": 0.047, "structure_from_learned_potential": {"lattice_angstrom": [[9.228, 5.328, 0.0], [-9.228, 5.328, 0.0], [0.0, 0.0, 45.672]], "sites_fractional": [["Si", 0.0018, 0.5009, 0.5996], ["Si", 0.1644, 0.8323, 0.602], ["Si", 0.9964, 0.0016, 0.6011], ["Si", 0.1627, 0.3341, 0.6001], ["Si", 0.3377, 0.6713, 0.6002], ["Si", 0.3282, 0.1659, 0.6006], ["Si", 0.4968, 0.5006, 0.6018], ["Si", 0.6668, 0.8393, 0.6001], ["Si", 0.4981, 0.0035, 0.6017], ["Si", 0.6631, 0.3322, 0.596], ["Si", 0.8265, 0.6614, 0.6005], ["Si", 0.8311, 0.1751, 0.5989], ["C", 0.1678, 0.6689, 0.5868], ["C", 0.3296, 0.9994, 0.587], ["C", 0.1636, 0.1668, 0.5863], ["C", 0.3324, 0.5011, 0.5866], ["C", 0.5006, 0.8383, 0.5862], ["C", 0.496, 0.3345, 0.5866], ["C", 0.6634, 0.6675, 0.5869], ["C", 0.8329, 0.0056, 0.5864], ["C", 0.6618, 0.1658, 0.5849], ["C", 0.8333, 0.4998, 0.5856], ["C", 0.9965, 0.8317, 0.5877], ["C", 0.9994, 0.3362, 0.5851], ["Si", 0.1671, 0.6674, 0.5453], ["Si", 0.3323, 0.9993, 0.5456], ["Si", 0.1659, 0.1663, 0.5452], ["Si", 0.3334, 0.5003, 0.5453], ["Si", 0.5, 0.8344, 0.5452], ["Si", 0.4992, 0.3335, 0.5449], ["Si", 0.6658, 0.6668, 0.5454], ["Si", 0.8334, 0.001, 0.5451], ["Si", 0.6654, 0.166, 0.5442], ["Si", 0.8334, 0.4998, 0.5445], ["Si", 0.9996, 0.8332, 0.5458], ["Si", 0.0003, 0.3339, 0.5445], ["C", 0.1667, 0.5, 0.5312], ["C", 0.3333, 0.8333, 0.5312], ["C", 0.1667, 1.0, 0.5312], ["C", 0.3333, 0.3333, 0.5312], ["C", 0.5, 0.6667, 0.5312], ["C", 0.5, 0.1667, 0.5312], ["C", 0.6667, 0.5, 0.5312], ["C", 0.8333, 0.8333, 0.5312], ["C", 0.6667, 1.0, 0.5312], ["C", 0.8333, 0.3333, 0.5312], ["C", 0.0, 0.6667, 0.5312], ["C", 0.0, 0.1667, 0.5312], ["Si", 0.1667, 0.5, 0.4898], ["Si", 0.3333, 0.8333, 0.4898], ["Si", 0.1667, 1.0, 0.4898], ["Si", 0.3333, 0.3333, 0.4898], ["Si", 0.5, 0.6667, 0.4898], ["Si", 0.5, 0.1667, 0.4898], ["Si", 0.6667, 0.5, 0.4898], ["Si", 0.8333, 0.8333, 0.4898], ["Si", 0.6667, 1.0, 0.4898], ["Si", 0.8333, 0.3333, 0.4898], ["Si", 0.0, 0.6667, 0.4898], ["Si", 0.0, 0.1667, 0.4898], ["C", 0.1667, 0.6667, 0.476], ["C", 0.3333, 0.0, 0.476], ["C", 0.1667, 0.1667, 0.476], ["C", 0.3333, 0.5, 0.476], ["C", 0.5, 0.8333, 0.476], ["C", 0.5, 0.3333, 0.476], ["C", 0.6667, 0.6667, 0.476], ["C", 0.8333, 0.0, 0.476], ["C", 0.6667, 0.1667, 0.476], ["C", 0.8333, 0.5, 0.476], ["C", 0.0, 0.8333, 0.476], ["C", 0.0, 0.3333, 0.476], ["Si", 0.1667, 0.6667, 0.4346], ["Si", 0.3333, 0.0, 0.4346], ["Si", 0.1667, 0.1667, 0.4346], ["Si", 0.3333, 0.5, 0.4346], ["Si", 0.5, 0.8333, 0.4346], ["Si", 0.5, 0.3333, 0.4346], ["Si", 0.6667, 0.6667, 0.4346], ["Si", 0.8333, 0.0, 0.4346], ["Si", 0.6667, 0.1667, 0.4346], ["Si", 0.8333, 0.5, 0.4346], ["Si", 0.0, 0.8333, 0.4346], ["Si", 0.0, 0.3333, 0.4346], ["C", 1.0, 0.5, 0.421], ["C", 0.1667, 0.8333, 0.421], ["C", 0.0, 0.0, 0.421], ["C", 0.1667, 0.3333, 0.421], ["C", 0.3333, 0.6667, 0.421], ["C", 0.3333, 0.1667, 0.421], ["C", 0.5, 0.5, 0.421], ["C", 0.6667, 0.8333, 0.421], ["C", 0.5, 1.0, 0.421], ["C", 0.6667, 0.3333, 0.421], ["C", 0.8333, 0.6667, 0.421], ["C", 0.8333, 0.1667, 0.421], ["Si", 1.0, 0.5, 0.3795], ["Si", 0.1667, 0.8333, 0.3795], ["Si", 0.0, 0.0, 0.3795], ["Si", 0.1667, 0.3333, 0.3795], ["Si", 0.3333, 0.6667, 0.3795], ["Si", 0.3333, 0.1667, 0.3795], ["Si", 0.5, 0.5, 0.3795], ["Si", 0.6667, 0.8333, 0.3795], ["Si", 0.5, 1.0, 0.3795], ["Si", 0.6667, 0.3333, 0.3795], ["Si", 0.8333, 0.6667, 0.3795], ["Si", 0.8333, 0.1667, 0.3795], ["C", 0.1667, 0.6667, 0.3657], ["C", 0.3333, 0.0, 0.3657], ["C", 0.1667, 0.1667, 0.3657], ["C", 0.3333, 0.5, 0.3657], ["C", 0.5, 0.8333, 0.3657], ["C", 0.5, 0.3333, 0.3657], ["C", 0.6667, 0.6667, 0.3657], ["C", 0.8333, 0.0, 0.3657], ["C", 0.6667, 0.1667, 0.3657], ["C", 0.8333, 0.5, 0.3657], ["C", 0.0, 0.8333, 0.3657], ["C", 0.0, 0.3333, 0.3657], ["H", 0.1667, 0.6667, 0.3423], ["H", 0.3333, 0.0, 0.3423], ["H", 0.1667, 0.1667, 0.3423], ["H", 0.3333, 0.5, 0.3423], ["H", 0.5, 0.8333, 0.3423], ["H", 0.5, 0.3333, 0.3423], ["H", 0.6667, 0.6667, 0.3423], ["H", 0.8333, 0.0, 0.3423], ["H", 0.6667, 0.1667, 0.3423], ["H", 0.8333, 0.5, 0.3423], ["H", 0.0, 0.8333, 0.3423], ["H", 0.0, 0.3333, 0.3423], ["Si", 0.0001, 0.5016, 1.0], ["Si", 0.1672, 0.8317, 0.9977], ["Si", 0.0059, 0.0005, 0.9996], ["Si", 0.1689, 0.33, 0.9991], ["Si", 0.3303, 0.6606, 1.0], ["Si", 0.3392, 0.1728, 0.0008], ["Si", 0.4999, 0.4994, 0.005], ["Si", 0.6616, 0.829, 0.9983], ["Si", 0.5006, 0.0004, 0.9988], ["Si", 0.6696, 0.3404, 0.0], ["Si", 0.834, 0.6668, 0.9998], ["Si", 0.8362, 0.1687, 0.9968], ["C", 0.1672, 0.6673, 0.0135], ["C", 0.3334, 0.9999, 0.0127], ["C", 0.169, 0.1666, 0.0143], ["C", 0.3317, 0.4971, 0.0148], ["C", 0.4983, 0.8317, 0.013], ["C", 0.5037, 0.335, 0.0157], ["C", 0.6685, 0.6688, 0.0141], ["C", 0.833, 0.9989, 0.0115], ["C", 0.6691, 0.1691, 0.0121], ["C", 0.8353, 0.5025, 0.0144], ["C", 0.0018, 0.8323, 0.0133], ["C", 0.0012, 0.3331, 0.0126], ["Si", 0.1667, 0.6672, 0.0548], ["Si", 0.3329, 0.9994, 0.0545], ["Si", 0.1668, 0.1665, 0.0552], ["Si", 0.3328, 0.4993, 0.0558], ["Si", 0.4998, 0.8333, 0.0546], ["Si", 0.5006, 0.3335, 0.0562], ["Si", 0.6671, 0.6673, 0.0555], ["Si", 0.833, 0.0, 0.054], ["Si", 0.6675, 0.1671, 0.0542], ["Si", 0.8338, 0.5005, 0.0552], ["Si", 0.0007, 0.8331, 0.0547], ["Si", 0.9997, 0.3328, 0.0544], ["C", 0.1667, 0.5, 0.0688], ["C", 0.3333, 0.8333, 0.0688], ["C", 0.1667, 1.0, 0.0688], ["C", 0.3333, 0.3333, 0.0688], ["C", 0.5, 0.6667, 0.0688], ["C", 0.5, 0.1667, 0.0688], ["C", 0.6667, 0.5, 0.0688], ["C", 0.8333, 0.8333, 0.0688], ["C", 0.6667, 1.0, 0.0688], ["C", 0.8333, 0.3333, 0.0688], ["C", 0.0, 0.6667, 0.0688], ["C", 0.0, 0.1667, 0.0688], ["Si", 0.1667, 0.5, 0.1103], ["Si", 0.3333, 0.8333, 0.1103], ["Si", 0.1667, 1.0, 0.1103], ["Si", 0.3333, 0.3333, 0.1103], ["Si", 0.5, 0.6667, 0.1103], ["Si", 0.5, 0.1667, 0.1103], ["Si", 0.6667, 0.5, 0.1103], ["Si", 0.8333, 0.8333, 0.1103], ["Si", 0.6667, 1.0, 0.1103], ["Si", 0.8333, 0.3333, 0.1103], ["Si", 0.0, 0.6667, 0.1103], ["Si", 0.0, 0.1667, 0.1103], ["C", 0.1667, 0.6667, 0.1241], ["C", 0.3333, 0.0, 0.1241], ["C", 0.1667, 0.1667, 0.1241], ["C", 0.3333, 0.5, 0.1241], ["C", 0.5, 0.8333, 0.1241], ["C", 0.5, 0.3333, 0.1241], ["C", 0.6667, 0.6667, 0.1241], ["C", 0.8333, 0.0, 0.1241], ["C", 0.6667, 0.1667, 0.1241], ["C", 0.8333, 0.5, 0.1241], ["C", 0.0, 0.8333, 0.1241], ["C", 0.0, 0.3333, 0.1241], ["Si", 0.1667, 0.6667, 0.1654], ["Si", 0.3333, 0.0, 0.1654], ["Si", 0.1667, 0.1667, 0.1654], ["Si", 0.3333, 0.5, 0.1654], ["Si", 0.5, 0.8333, 0.1654], ["Si", 0.5, 0.3333, 0.1654], ["Si", 0.6667, 0.6667, 0.1654], ["Si", 0.8333, 0.0, 0.1654], ["Si", 0.6667, 0.1667, 0.1654], ["Si", 0.8333, 0.5, 0.1654], ["Si", 0.0, 0.8333, 0.1654], ["Si", 0.0, 0.3333, 0.1654], ["C", 1.0, 0.5, 0.1791], ["C", 0.1667, 0.8333, 0.1791], ["C", 0.0, 0.0, 0.1791], ["C", 0.1667, 0.3333, 0.1791], ["C", 0.3333, 0.6667, 0.1791], ["C", 0.3333, 0.1667, 0.1791], ["C", 0.5, 0.5, 0.1791], ["C", 0.6667, 0.8333, 0.1791], ["C", 0.5, 1.0, 0.1791], ["C", 0.6667, 0.3333, 0.1791], ["C", 0.8333, 0.6667, 0.1791], ["C", 0.8333, 0.1667, 0.1791], ["Si", 1.0, 0.5, 0.2205], ["Si", 0.1667, 0.8333, 0.2205], ["Si", 0.0, 0.0, 0.2205], ["Si", 0.1667, 0.3333, 0.2205], ["Si", 0.3333, 0.6667, 0.2205], ["Si", 0.3333, 0.1667, 0.2205], ["Si", 0.5, 0.5, 0.2205], ["Si", 0.6667, 0.8333, 0.2205], ["Si", 0.5, 1.0, 0.2205], ["Si", 0.6667, 0.3333, 0.2205], ["Si", 0.8333, 0.6667, 0.2205], ["Si", 0.8333, 0.1667, 0.2205], ["C", 0.1667, 0.6667, 0.2343], ["C", 0.3333, 0.0, 0.2343], ["C", 0.1667, 0.1667, 0.2343], ["C", 0.3333, 0.5, 0.2343], ["C", 0.5, 0.8333, 0.2343], ["C", 0.5, 0.3333, 0.2343], ["C", 0.6667, 0.6667, 0.2343], ["C", 0.8333, 0.0, 0.2343], ["C", 0.6667, 0.1667, 0.2343], ["C", 0.8333, 0.5, 0.2343], ["C", 0.0, 0.8333, 0.2343], ["C", 0.0, 0.3333, 0.2343], ["H", 0.1667, 0.6667, 0.2578], ["H", 0.3333, 0.0, 0.2578], ["H", 0.1667, 0.1667, 0.2578], ["H", 0.3333, 0.5, 0.2578], ["H", 0.5, 0.8333, 0.2578], ["H", 0.5, 0.3333, 0.2578], ["H", 0.6667, 0.6667, 0.2578], ["H", 0.8333, 0.0, 0.2578], ["H", 0.6667, 0.1667, 0.2578], ["H", 0.8333, 0.5, 0.2578], ["H", 0.0, 0.8333, 0.2578], ["H", 0.0, 0.3333, 0.2578], ["La", 0.4792, 0.0019, 0.7367], ["O", 0.8895, 0.2542, 0.7884], ["O", 0.0805, 0.4731, 0.8409], ["La", 0.1059, 0.1032, 0.8587], ["O", 0.1404, 0.0109, 0.6895], ["O", 0.6596, 0.9773, 0.8982], ["La", 0.2594, 0.2914, 0.6727], ["O", 0.6893, 0.8178, 0.7917], ["Dy", 0.522, 0.3513, 0.737], ["La", 0.5715, 0.5319, 0.9368], ["O", 0.9868, 0.9987, 0.6365], ["O", 0.1638, 0.8277, 0.9613], ["O", 0.4605, 0.2156, 0.6974], ["O", 0.6575, 0.5898, 0.842], ["Dy", 0.3152, 0.3427, 0.7959], ["O", 0.8243, 0.6639, 0.9642], ["Dy", 0.0683, 0.5001, 0.7943], ["O", 0.3146, 0.5455, 0.6881], ["La", 0.8189, 0.6809, 0.8033], ["La", 0.2313, 0.964, 0.8011], ["La", 0.4831, 0.9959, 0.8598], ["O", 0.9202, 0.7968, 0.7495], ["O", 0.0948, 0.3058, 0.8908], ["O", 0.9999, 0.883, 0.8244], ["Dy", 0.7085, 0.7971, 0.7397], ["O", 0.3083, 0.3589, 0.8447], ["O", 0.7414, 0.8259, 0.6913], ["O", 0.8752, 0.0684, 0.845], ["La", 0.0991, 0.079, 0.7358], ["Dy", 0.2678, 0.5264, 0.8691], ["O", 0.5014, 0.0204, 0.6369], ["O", 0.6694, 0.8472, 0.6355], ["O", 0.4976, 0.0041, 0.7934], ["La", 0.946, 0.803, 0.6705], ["O", 0.9669, 0.6006, 0.6899], ["O", 0.2643, 0.9873, 0.7499], ["O", 0.3077, 0.538, 0.7868], ["O", 0.3982, 0.9942, 0.9054], ["La", 0.8918, 0.2869, 0.8641], ["O", 0.8225, 0.2014, 0.6336], ["O", 0.3283, 0.0886, 0.846], ["O", 0.667, 0.3623, 0.9649], ["O", 0.2907, 0.8276, 0.6984], ["La", 0.6686, 0.7754, 0.8689], ["O", 0.1846, 0.6128, 0.9072], ["Dy", 0.3418, 0.0196, 0.6682], ["La", 0.4145, 0.7947, 0.9282], ["O", 0.1946, 0.7388, 0.7861], ["O", 0.776, 0.2204, 0.6932], ["Dy", 0.4564, 0.7747, 0.796], ["O", 0.468, 0.6173, 0.8996], ["O", 0.1644, 0.826, 0.6383], ["Dy", 0.3271, 0.5412, 0.7361], ["O", 0.023, 0.003, 0.9642], ["Dy", 0.8935, 0.2671, 0.7352], ["La", 0.5214, 0.3558, 0.8584], ["La", 0.6424, 0.2014, 0.9299], ["O", 0.1526, 0.3312, 0.6352], ["O", 0.8521, 0.0428, 0.7462], ["O", 0.8113, 0.6335, 0.6357], ["O", 0.3193, 0.6359, 0.965], ["O", 0.4834, 0.7843, 0.7457], ["O", 0.8686, 0.3877, 0.9095], ["O", 0.6571, 0.2347, 0.8455], ["O", 0.996, 0.5084, 0.9644], ["O", 0.6467, 0.8088, 0.9624], ["Dy", 0.1799, 0.6344, 0.6676], ["O", 0.533, 0.3363, 0.9076], ["O", 0.1763, 0.3274, 0.964], ["O", 0.8593, 0.4981, 0.7924], ["O", 0.4911, 0.496, 0.6378], ["O", 0.3258, 0.1694, 0.636], ["O", 0.7644, 0.7064, 0.9087], ["La", 0.2363, 0.043, 0.9318], ["O", 0.0443, 0.22, 0.702], ["O", 0.664, 0.2422, 0.7472], ["O", 0.0391, 0.9828, 0.9017], ["Dy", 0.68, 0.2644, 0.7951], ["O", 0.362, 0.2, 0.9661], ["La", 0.9579, 0.6371, 0.9272], ["La", 0.7814, 0.382, 0.6617], ["Dy", 0.5306, 0.6759, 0.6659], ["O", 0.0864, 0.4921, 0.7427], ["O", 0.5593, 0.5661, 0.7267], ["Dy", 0.078, 0.4032, 0.9333], ["O", 0.302, 0.3216, 0.7441], ["O", 0.5009, 0.9997, 0.9632], ["O", 0.3526, 0.6806, 0.6358], ["O", 0.0014, 0.5012, 0.6352], ["O", 0.5126, 0.3346, 0.7885], ["O", 0.4423, 0.7595, 0.8457], ["Dy", 0.8826, 0.0473, 0.7971], ["La", 0.8445, 0.0685, 0.67], ["O", 0.8411, 0.172, 0.9604], ["La", 0.8438, 0.9611, 0.9315], ["La", 0.0907, 0.7241, 0.7365], ["O", 0.1203, 0.132, 0.7912]]}, "structure_after_r2scan": {"lattice_angstrom": [[9.228, 5.328, 0.0], [-9.228, 5.328, 0.0], [0.0, 0.0, 45.672]], "sites_fractional": [["Si", 0.0044, 0.4999, 0.6001], ["Si", 0.1655, 0.8308, 0.602], ["Si", 0.9977, 0.9986, 0.6007], ["Si", 0.1622, 0.3309, 0.6007], ["Si", 0.3391, 0.6702, 0.6004], ["Si", 0.3283, 0.1634, 0.6006], ["Si", 0.4978, 0.5013, 0.6018], ["Si", 0.6676, 0.84, 0.6003], ["Si", 0.4974, 0.0013, 0.6015], ["Si", 0.6635, 0.3315, 0.5907], ["Si", 0.8263, 0.662, 0.6012], ["Si", 0.8325, 0.1743, 0.599], ["C", 0.1688, 0.6677, 0.587], ["C", 0.33, 0.9984, 0.587], ["C", 0.1647, 0.1655, 0.5865], ["C", 0.332, 0.4989, 0.5871], ["C", 0.501, 0.8375, 0.5862], ["C", 0.4968, 0.3337, 0.5869], ["C", 0.664, 0.6675, 0.5871], ["C", 0.8341, 0.0052, 0.5865], ["C", 0.6624, 0.1647, 0.5849], ["C", 0.8337, 0.499, 0.5864], ["C", 0.9969, 0.8292, 0.5877], ["C", 0.0004, 0.3352, 0.5854], ["Si", 0.1678, 0.667, 0.5455], ["Si", 0.3317, 0.9985, 0.5456], ["Si", 0.1657, 0.1658, 0.5454], ["Si", 0.3332, 0.5001, 0.5456], ["Si", 0.4997, 0.834, 0.5453], ["Si", 0.4984, 0.3334, 0.5442], ["Si", 0.6659, 0.6674, 0.5456], ["Si", 0.834, 0.0012, 0.5453], ["Si", 0.6656, 0.1651, 0.5436], ["Si", 0.8343, 0.5004, 0.5441], ["Si", 0.9995, 0.8328, 0.5458], ["Si", 0.001, 0.3337, 0.5447], ["C", 0.1667, 0.5, 0.5312], ["C", 0.3333, 0.8333, 0.5312], ["C", 0.1667, 1.0, 0.5312], ["C", 0.3333, 0.3333, 0.5312], ["C", 0.5, 0.6667, 0.5312], ["C", 0.5, 0.1667, 0.5312], ["C", 0.6667, 0.5, 0.5312], ["C", 0.8333, 0.8333, 0.5312], ["C", 0.6667, 1.0, 0.5312], ["C", 0.8333, 0.3333, 0.5312], ["C", 0.0, 0.6667, 0.5312], ["C", 0.0, 0.1667, 0.5312], ["Si", 0.1667, 0.5, 0.4898], ["Si", 0.3333, 0.8333, 0.4898], ["Si", 0.1667, 1.0, 0.4898], ["Si", 0.3333, 0.3333, 0.4898], ["Si", 0.5, 0.6667, 0.4898], ["Si", 0.5, 0.1667, 0.4898], ["Si", 0.6667, 0.5, 0.4898], ["Si", 0.8333, 0.8333, 0.4898], ["Si", 0.6667, 1.0, 0.4898], ["Si", 0.8333, 0.3333, 0.4898], ["Si", 0.0, 0.6667, 0.4898], ["Si", 0.0, 0.1667, 0.4898], ["C", 0.1667, 0.6667, 0.476], ["C", 0.3333, 0.0, 0.476], ["C", 0.1667, 0.1667, 0.476], ["C", 0.3333, 0.5, 0.476], ["C", 0.5, 0.8333, 0.476], ["C", 0.5, 0.3333, 0.476], ["C", 0.6667, 0.6667, 0.476], ["C", 0.8333, 0.0, 0.476], ["C", 0.6667, 0.1667, 0.476], ["C", 0.8333, 0.5, 0.476], ["C", 0.0, 0.8333, 0.476], ["C", 0.0, 0.3333, 0.476], ["Si", 0.1667, 0.6667, 0.4346], ["Si", 0.3333, 0.0, 0.4346], ["Si", 0.1667, 0.1667, 0.4346], ["Si", 0.3333, 0.5, 0.4346], ["Si", 0.5, 0.8333, 0.4346], ["Si", 0.5, 0.3333, 0.4346], ["Si", 0.6667, 0.6667, 0.4346], ["Si", 0.8333, 0.0, 0.4346], ["Si", 0.6667, 0.1667, 0.4346], ["Si", 0.8333, 0.5, 0.4346], ["Si", 0.0, 0.8333, 0.4346], ["Si", 0.0, 0.3333, 0.4346], ["C", 1.0, 0.5, 0.421], ["C", 0.1667, 0.8333, 0.421], ["C", 0.0, 0.0, 0.421], ["C", 0.1667, 0.3333, 0.421], ["C", 0.3333, 0.6667, 0.421], ["C", 0.3333, 0.1667, 0.421], ["C", 0.5, 0.5, 0.421], ["C", 0.6667, 0.8333, 0.421], ["C", 0.5, 1.0, 0.421], ["C", 0.6667, 0.3333, 0.421], ["C", 0.8333, 0.6667, 0.421], ["C", 0.8333, 0.1667, 0.421], ["Si", 1.0, 0.5, 0.3795], ["Si", 0.1667, 0.8333, 0.3795], ["Si", 0.0, 0.0, 0.3795], ["Si", 0.1667, 0.3333, 0.3795], ["Si", 0.3333, 0.6667, 0.3795], ["Si", 0.3333, 0.1667, 0.3795], ["Si", 0.5, 0.5, 0.3795], ["Si", 0.6667, 0.8333, 0.3795], ["Si", 0.5, 1.0, 0.3795], ["Si", 0.6667, 0.3333, 0.3795], ["Si", 0.8333, 0.6667, 0.3795], ["Si", 0.8333, 0.1667, 0.3795], ["C", 0.1667, 0.6667, 0.3657], ["C", 0.3333, 0.0, 0.3657], ["C", 0.1667, 0.1667, 0.3657], ["C", 0.3333, 0.5, 0.3657], ["C", 0.5, 0.8333, 0.3657], ["C", 0.5, 0.3333, 0.3657], ["C", 0.6667, 0.6667, 0.3657], ["C", 0.8333, 0.0, 0.3657], ["C", 0.6667, 0.1667, 0.3657], ["C", 0.8333, 0.5, 0.3657], ["C", 0.0, 0.8333, 0.3657], ["C", 0.0, 0.3333, 0.3657], ["H", 0.1667, 0.6667, 0.3423], ["H", 0.3333, 0.0, 0.3423], ["H", 0.1667, 0.1667, 0.3423], ["H", 0.3333, 0.5, 0.3423], ["H", 0.5, 0.8333, 0.3423], ["H", 0.5, 0.3333, 0.3423], ["H", 0.6667, 0.6667, 0.3423], ["H", 0.8333, 0.0, 0.3423], ["H", 0.6667, 0.1667, 0.3423], ["H", 0.8333, 0.5, 0.3423], ["H", 0.0, 0.8333, 0.3423], ["H", 0.0, 0.3333, 0.3423], ["Si", 0.0011, 0.5006, 0.9996], ["Si", 0.1667, 0.8305, 0.9982], ["Si", 0.0075, 0.9997, 0.0001], ["Si", 0.1658, 0.3277, 0.9992], ["Si", 0.3316, 0.6621, 0.9991], ["Si", 0.3368, 0.1733, 0.0009], ["Si", 0.4988, 0.498, 0.0099], ["Si", 0.6636, 0.8313, 0.9979], ["Si", 0.4998, 0.0016, 0.9985], ["Si", 0.671, 0.3392, 0.0002], ["Si", 0.8365, 0.6653, 0.9999], ["Si", 0.8353, 0.1665, 0.9973], ["C", 0.1684, 0.6664, 0.0133], ["C", 0.3328, 0.0007, 0.0126], ["C", 0.1684, 0.1668, 0.0148], ["C", 0.3313, 0.4971, 0.0144], ["C", 0.499, 0.8324, 0.0124], ["C", 0.5039, 0.3344, 0.0158], ["C", 0.6677, 0.667, 0.0133], ["C", 0.8342, 0.9978, 0.0117], ["C", 0.6684, 0.1679, 0.0124], ["C", 0.8364, 0.5014, 0.0144], ["C", 0.0016, 0.8311, 0.0137], ["C", 0.0004, 0.3324, 0.0128], ["Si", 0.1671, 0.6673, 0.0546], ["Si", 0.3324, 0.9993, 0.0543], ["Si", 0.1662, 0.1661, 0.0553], ["Si", 0.3317, 0.4992, 0.0561], ["Si", 0.4998, 0.8339, 0.0542], ["Si", 0.5005, 0.3326, 0.0567], ["Si", 0.6677, 0.6676, 0.0559], ["Si", 0.8332, 0.0001, 0.0539], ["Si", 0.6676, 0.167, 0.0542], ["Si", 0.8347, 0.5002, 0.0551], ["Si", 0.001, 0.8326, 0.0548], ["Si", 0.9993, 0.3324, 0.0543], ["C", 0.1667, 0.5, 0.0688], ["C", 0.3333, 0.8333, 0.0688], ["C", 0.1667, 1.0, 0.0688], ["C", 0.3333, 0.3333, 0.0688], ["C", 0.5, 0.6667, 0.0688], ["C", 0.5, 0.1667, 0.0688], ["C", 0.6667, 0.5, 0.0688], ["C", 0.8333, 0.8333, 0.0688], ["C", 0.6667, 1.0, 0.0688], ["C", 0.8333, 0.3333, 0.0688], ["C", 0.0, 0.6667, 0.0688], ["C", 0.0, 0.1667, 0.0688], ["Si", 0.1667, 0.5, 0.1103], ["Si", 0.3333, 0.8333, 0.1103], ["Si", 0.1667, 1.0, 0.1103], ["Si", 0.3333, 0.3333, 0.1103], ["Si", 0.5, 0.6667, 0.1103], ["Si", 0.5, 0.1667, 0.1103], ["Si", 0.6667, 0.5, 0.1103], ["Si", 0.8333, 0.8333, 0.1103], ["Si", 0.6667, 1.0, 0.1103], ["Si", 0.8333, 0.3333, 0.1103], ["Si", 0.0, 0.6667, 0.1103], ["Si", 0.0, 0.1667, 0.1103], ["C", 0.1667, 0.6667, 0.1241], ["C", 0.3333, 0.0, 0.1241], ["C", 0.1667, 0.1667, 0.1241], ["C", 0.3333, 0.5, 0.1241], ["C", 0.5, 0.8333, 0.1241], ["C", 0.5, 0.3333, 0.1241], ["C", 0.6667, 0.6667, 0.1241], ["C", 0.8333, 0.0, 0.1241], ["C", 0.6667, 0.1667, 0.1241], ["C", 0.8333, 0.5, 0.1241], ["C", 0.0, 0.8333, 0.1241], ["C", 0.0, 0.3333, 0.1241], ["Si", 0.1667, 0.6667, 0.1654], ["Si", 0.3333, 0.0, 0.1654], ["Si", 0.1667, 0.1667, 0.1654], ["Si", 0.3333, 0.5, 0.1654], ["Si", 0.5, 0.8333, 0.1654], ["Si", 0.5, 0.3333, 0.1654], ["Si", 0.6667, 0.6667, 0.1654], ["Si", 0.8333, 0.0, 0.1654], ["Si", 0.6667, 0.1667, 0.1654], ["Si", 0.8333, 0.5, 0.1654], ["Si", 0.0, 0.8333, 0.1654], ["Si", 0.0, 0.3333, 0.1654], ["C", 1.0, 0.5, 0.1791], ["C", 0.1667, 0.8333, 0.1791], ["C", 0.0, 0.0, 0.1791], ["C", 0.1667, 0.3333, 0.1791], ["C", 0.3333, 0.6667, 0.1791], ["C", 0.3333, 0.1667, 0.1791], ["C", 0.5, 0.5, 0.1791], ["C", 0.6667, 0.8333, 0.1791], ["C", 0.5, 1.0, 0.1791], ["C", 0.6667, 0.3333, 0.1791], ["C", 0.8333, 0.6667, 0.1791], ["C", 0.8333, 0.1667, 0.1791], ["Si", 1.0, 0.5, 0.2205], ["Si", 0.1667, 0.8333, 0.2205], ["Si", 0.0, 0.0, 0.2205], ["Si", 0.1667, 0.3333, 0.2205], ["Si", 0.3333, 0.6667, 0.2205], ["Si", 0.3333, 0.1667, 0.2205], ["Si", 0.5, 0.5, 0.2205], ["Si", 0.6667, 0.8333, 0.2205], ["Si", 0.5, 1.0, 0.2205], ["Si", 0.6667, 0.3333, 0.2205], ["Si", 0.8333, 0.6667, 0.2205], ["Si", 0.8333, 0.1667, 0.2205], ["C", 0.1667, 0.6667, 0.2343], ["C", 0.3333, 0.0, 0.2343], ["C", 0.1667, 0.1667, 0.2343], ["C", 0.3333, 0.5, 0.2343], ["C", 0.5, 0.8333, 0.2343], ["C", 0.5, 0.3333, 0.2343], ["C", 0.6667, 0.6667, 0.2343], ["C", 0.8333, 0.0, 0.2343], ["C", 0.6667, 0.1667, 0.2343], ["C", 0.8333, 0.5, 0.2343], ["C", 0.0, 0.8333, 0.2343], ["C", 0.0, 0.3333, 0.2343], ["H", 0.1667, 0.6667, 0.2578], ["H", 0.3333, 0.0, 0.2578], ["H", 0.1667, 0.1667, 0.2578], ["H", 0.3333, 0.5, 0.2578], ["H", 0.5, 0.8333, 0.2578], ["H", 0.5, 0.3333, 0.2578], ["H", 0.6667, 0.6667, 0.2578], ["H", 0.8333, 0.0, 0.2578], ["H", 0.6667, 0.1667, 0.2578], ["H", 0.8333, 0.5, 0.2578], ["H", 0.0, 0.8333, 0.2578], ["H", 0.0, 0.3333, 0.2578], ["La", 0.4823, 0.9973, 0.738], ["O", 0.9068, 0.2512, 0.7902], ["O", 0.1011, 0.4843, 0.8409], ["La", 0.1301, 0.122, 0.8599], ["O", 0.1506, 0.0169, 0.6886], ["O", 0.6796, 0.9781, 0.8993], ["La", 0.2762, 0.2985, 0.6724], ["O", 0.6993, 0.8139, 0.7908], ["Dy", 0.5476, 0.3595, 0.7357], ["La", 0.5898, 0.5422, 0.9362], ["O", 0.9905, 0.9903, 0.6362], ["O", 0.1632, 0.8244, 0.9619], ["O", 0.4775, 0.2173, 0.6966], ["O", 0.6827, 0.5911, 0.8434], ["Dy", 0.3442, 0.345, 0.7958], ["O", 0.8278, 0.6626, 0.9644], ["Dy", 0.0895, 0.4946, 0.7938], ["O", 0.3278, 0.548, 0.6879], ["La", 0.8056, 0.6573, 0.7996], ["La", 0.2203, 0.9457, 0.8021], ["La", 0.4985, 0.0011, 0.8575], ["O", 0.9285, 0.7916, 0.7474], ["O", 0.1195, 0.32, 0.8906], ["O", 0.9844, 0.8729, 0.8196], ["Dy", 0.7243, 0.8035, 0.7383], ["O", 0.3309, 0.3668, 0.8446], ["O", 0.7598, 0.8375, 0.6905], ["O", 0.8952, 0.0717, 0.8464], ["La", 0.1179, 0.0808, 0.7361], ["Dy", 0.2929, 0.5388, 0.8679], ["O", 0.5032, 0.0208, 0.6365], ["O", 0.6725, 0.8511, 0.6356], ["O", 0.5157, 0.0074, 0.7941], ["La", 0.9595, 0.7999, 0.6709], ["O", 0.9687, 0.5873, 0.6911], ["O", 0.2682, 0.9807, 0.7514], ["O", 0.3287, 0.5342, 0.7865], ["O", 0.4263, 0.0093, 0.904], ["La", 0.9139, 0.297, 0.8637], ["O", 0.8198, 0.1999, 0.6337], ["O", 0.3385, 0.089, 0.8438], ["O", 0.6664, 0.3593, 0.9652], ["O", 0.2887, 0.8225, 0.6982], ["La", 0.696, 0.7858, 0.8675], ["O", 0.2167, 0.6322, 0.9054], ["Dy", 0.348, 0.0182, 0.6682], ["La", 0.4414, 0.8054, 0.9274], ["O", 0.2213, 0.7352, 0.7863], ["O", 0.7981, 0.2241, 0.6936], ["Dy", 0.4684, 0.7742, 0.7953], ["O", 0.4898, 0.6231, 0.8993], ["O", 0.1683, 0.825, 0.6385], ["Dy", 0.3446, 0.54, 0.7357], ["O", 0.031, 0.0021, 0.965], ["Dy", 0.9128, 0.2638, 0.7354], ["La", 0.542, 0.3608, 0.8593], ["La", 0.6625, 0.2078, 0.9301], ["O", 0.1476, 0.3211, 0.6361], ["O", 0.8747, 0.0437, 0.7476], ["O", 0.8107, 0.6336, 0.6364], ["O", 0.324, 0.636, 0.964], ["O", 0.4972, 0.7828, 0.7449], ["O", 0.8928, 0.3982, 0.909], ["O", 0.6767, 0.2412, 0.8449], ["O", 0.9996, 0.5074, 0.964], ["O", 0.6539, 0.8129, 0.962], ["Dy", 0.1874, 0.6296, 0.668], ["O", 0.557, 0.3493, 0.9082], ["O", 0.172, 0.3271, 0.9643], ["O", 0.889, 0.5043, 0.7865], ["O", 0.494, 0.4953, 0.6378], ["O", 0.3313, 0.1691, 0.6361], ["O", 0.7859, 0.7136, 0.9087], ["La", 0.2564, 0.0396, 0.9333], ["O", 0.0655, 0.229, 0.7034], ["O", 0.6743, 0.2347, 0.7468], ["O", 0.0665, 0.9944, 0.9023], ["Dy", 0.7013, 0.2638, 0.7941], ["O", 0.3613, 0.2087, 0.9664], ["La", 0.9671, 0.6464, 0.9268], ["La", 0.7877, 0.3782, 0.6639], ["Dy", 0.5449, 0.6797, 0.6658], ["O", 0.1074, 0.487, 0.7428], ["O", 0.5784, 0.57, 0.7233], ["Dy", 0.1091, 0.4312, 0.9325], ["O", 0.3303, 0.3237, 0.7445], ["O", 0.4977, 0.0036, 0.9628], ["O", 0.3573, 0.6794, 0.6359], ["O", 0.0044, 0.5021, 0.6357], ["O", 0.5592, 0.3695, 0.7876], ["O", 0.4656, 0.7654, 0.8451], ["Dy", 0.9021, 0.036, 0.7984], ["La", 0.8715, 0.0775, 0.6684], ["O", 0.8348, 0.1629, 0.9612], ["La", 0.8641, 0.9748, 0.9316], ["La", 0.0922, 0.7081, 0.7377], ["O", 0.1441, 0.1369, 0.7924]]}, "definitions": "The barrier for holes is the channel's valence edge less the insulator's, and that for electrons is the insulator's conduction edge less the channel's. By our own rule, the glass's valence edge passes over one filled level for every 20 anions, which in oxides usually puts it 0.2 to 0.7 eV under the highest, and with nitrogen can put it further. Its conduction edge passes over up to as many empty levels that are spread over fewer than ten atoms.", "notes_on_the_results": {"caveats": ["Half or more of this design's stacks partly crystallised, so its mean barriers aren't those of a wholly amorphous insulator."]}, "run_times": ["r²SCAN and HSE06 on the channel's crystal in our DFT code (8 atoms): 8 s on 16 vCPUs (Intel Xeon).", "melt, quench and vibrations of the glass with PET-MAD, 6 runs (95 atoms): 2,248 to 2,286 s each on 4 vCPUs (AMD EPYC).", "r²SCAN relaxation of the glass in our DFT code, 6 runs (95 atoms): 242 to 998 s each on 16 vCPUs (AMD EPYC, Intel Xeon).", "levels of the glass in our DFT code, once with HSE06 and twice with dielectric-dependent PBE0, 6 runs (95 atoms): 350 to 431 s each on 16 vCPUs (AMD EPYC, Intel Xeon).", "melt and quench of the insulator on the channel with PET-MAD, 10 runs (265 atoms): 648 to 1,940 s each on 16 vCPUs (AMD EPYC, Intel Xeon).", "r²SCAN relaxation of the stack in our DFT code, 10 runs (361 atoms): 210 to 653 s each on 16 vCPUs (AMD EPYC, Intel Xeon)."]}